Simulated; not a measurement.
{"formula": "CoMn2SiO4", "space_group": "Cm", "property": "relaxed structure and formation energy", "method": {"name": "r²SCAN+U (U = 2.3 eV on Co and 1.7 eV on Mn)", "program": "dft", "known_error": "On oxides and halides with a U in our tests, it missed measured formation enthalpies by 0.03 eV per atom and volumes by 1% on average. Its competing phases and elements may have used one too. Put on one zero, their energies agreed within 0.13 meV per atom in nine of ten, but about one magnetic run in fifty ended in another state."}, "notes": ["A learned potential took the relaxation's first steps, and DFT finished it. No distortion of lower symmetry was looked for, except any that an order of spins or orbitals brings, so the crystal may be unstable against one.", "The hull is built from a list of measured and predicted phases of these elements, in the same method. Most of those were relaxed by a learned potential and then loosely by DFT, which in a few left the potential's cell as it was.", "The energies of the metals with a U, and of O₂, F₂ and Cl₂, each have a shift that is fitted to measured formation enthalpies.", "A label such as O1 counts that element's sites, in the structure's order.", "The formation energy is relative to Co's fitted energy, Mn's fitted energy, diamond Si and O₂'s fitted energy.", "Our list of phases has no other structure of this formula, so none was compared.", "Its gap is called direct or indirect in the zone of the magnetic cell, which is twice as large as the crystal's primitive cell and folds its bands.", "In our tests on oxides, the gap in r²SCAN with a U missed measured ones by 0.5 eV on average, and was about as often too wide as too narrow.", "r²SCAN+U can choose the wrong magnetic order, or give one to a crystal that really has none.", "With a U, an order of the d orbitals can distort a crystal far more than it really does."], "caution": "Some of these results are doubtful; see the notes after them.", "structure": {"cell": {"a": 7.141, "b": 6.861, "c": 5.102, "beta": 128.57}, "sites": [["Co", "2a", 0, 0, 0], ["Mn", "4b", 0.0754, 0.2159, 0.6561], ["Si", "2a", 0.5806, 0, 0.1504], ["O", "2a", 0.5943, 0, 0.4814], ["O", "2a", 0.8579, 0, 0.2771], ["O", "4b", 0.4464, 0.1927, 0.9133]], "relaxed_in": "r²SCAN+U (U = 2.3 eV on Co and 1.7 eV on Mn)", "before_relaxation": {"source": "a calculated one from the Alexandria database", "space_group": "Fmm2", "cell": {"a": 6.684, "b": 6.84, "c": 9.026}, "sites": [["Co", "4a", 0, 0, 0], ["Mn", "8b", 0.25, 0.25, 0.2297], ["Si", "4a", 0, 0, 0.4837], ["O", "8c", 0, 0.2008, 0.3794], ["O", "8d", 0.202, 0, 0.5922]]}}, "values": {"formation_energy_eV_per_atom": -1.841, "energy_above_hull_meV_per_atom": 372, "band_gap_eV": 0.74, "gap_is_direct": false, "least_direct_gap_eV": 1.12, "density_g_per_cm3": 4.43, "volume_Å3_per_atom": 12.22, "magnetic_order": "antiferromagnetic", "kind_of_order_is_decided_in_this_method": true, "net_moment_μB_per_formula_unit": 0.0, "dimensions_of_bonding": 3, "is_polar": true, "nearest_neighbours_Å": {"Si–O": 1.63, "Mn–O": 2.1, "Co–O": 2.14}, "neighbours": {"Co": "4 O (2 at 2.14, 1 at 2.19 and 1 at 2.42 Å) and 2 Mn at 2.60 Å [CoO₄, all to one side, with angles of 81, 89, 92 and 161°]", "Mn": "4 O at 2.10 to 2.18 Å, 1 Co at 2.60 Å and 1 Mn at 2.96 Å [MnO₄, with angles of 87 to 120°]", "Si": "4 O (1 at 1.63, 2 at 1.64 and 1 at 1.66 Å) [SiO₄ tetrahedron, angles 107 to 113°]", "O1": "1 Si at 1.63 Å, 2 Mn at 2.18 Å and 1 Co at 2.42 Å", "O2": "1 Si at 1.66 Å, 2 Mn at 2.15 Å and 1 Co at 2.19 Å", "O3": "1 Si at 1.64 Å, 2 Mn at 2.10 and 2.11 Å and 1 Co at 2.14 Å"}, "shortest_distances_of_other_pairs_Å": {"Mn–Si": 3.16, "Co–Si": 3.4}, "lowest_mixture_of_other_formulas": [{"formula": "Mn2SiO4", "space_group": "Pnma", "share_of_atoms": 0.875, "formation_energy_eV_per_atom": -2.529, "structure_is_from": "the Materials Project"}, {"formula": "Co", "share_of_atoms": 0.125}], "energy_above_that_mixture_meV_per_atom": 372}, "notes_on_the_results": {"notes": ["The crystal's relaxation began in space group Fmm2 with 8 atoms in the primitive cell, and didn't keep that symmetry.", "Through its 4 O, Co shares edges with 2 Mn, and corners with 4 Mn and 4 Si. Through its 4 O, Mn shares an edge with 1 Co, and corners with 2 Co, 4 Mn (Mn–O–Mn 87 to 127°) and 4 Si. Through its 4 O, Si shares corners with 4 Co and 8 Mn.", "The lowest calculated mixture of competing phases rests on the fitted energy of Co, with which that metal's compounds are usually off by 0.1 eV for each of its atoms, and seldom by over 0.3. Alloys and other metal-rich compounds of Co are left out in r²SCAN+U, and one of them might lower the mixture.", "The pattern of the opposed spins is in doubt, since the order that was lowest in rougher runs seems to lack a change of structure by which the ground state gained.", "Against the structure on which the magnetic orders were first compared, the lowest one's relaxation strains the crystal by up to 5.1% and shifts atoms by up to 0.46 Å.", "Occupations of the d shells' natural orbitals, out of 1 for each spin, with U = 2.3 eV on Co and 1.7 eV on Mn: Co, majority 0.99 × 2, 0.98 × 2, 0.96 and minority 0.97, 0.95, 0.93, 0.11, 0.03; Mn, majority 1.00 × 2, 0.99 × 2, 0.98 and minority 0.19, 0.06, 0.05, 0.04, 0.03.", "The electrons with a U may settle in several states, and this is the lowest that a search found in this cell. The orbitals with a U have less symmetry than the starting structure, and the atoms were free to follow."]}, "run_times": {"relaxation_and_ground_state": ["The learned potential PET-OMat, first guess at the structure, which DFT may not use (8 atoms): 7 s on 4 vCPUs (Intel Xeon).", "r²SCAN+U single point, 25 runs (spin-polarised): from 14 s (8 atoms, 96 k-points) to 29 s (8 atoms, 180 k-points, light settings) on 4 vCPUs (AMD EPYC), summing to 8.5 min.", "r²SCAN+U single point, 32 runs (spin-polarised): from 10 s (16 atoms, 96 k-points, light settings) to 72 s (16 atoms, 500 k-points) on 16 vCPUs (AMD EPYC), summing to 12 min.", "r²SCAN+U search for the lowest filling of the orbitals, 3 runs (spin-polarised, light settings): from 25 s to 77 s (both of those: 8 atoms, 3×3×3 k-mesh) on 4 vCPUs (AMD EPYC), summing to 2.2 min.", "r²SCAN+U relaxation, 18 runs (spin-polarised): from 19 s (8 atoms, 400 k-points, 5 steps) to 2.2 min (16 atoms, 192 k-points, 15 steps) on 16 vCPUs, summing to 18 min.", "r²SCAN+U single point with band energies, 3 runs (16 atoms, 192 k-points, spin-polarised): from 19 s (bands at 27 k-points) to 44 s (bands at 188 k-points) on 16 vCPUs (AMD EPYC), summing to 82 s.", "Together these used 9.0 vCPU-hours."]}}